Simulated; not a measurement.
{"film": "amorphous In–Ga–Zn oxide (In:Ga:Zn = 2:1:2)", "defect": "one H in an oxygen vacancy", "method": "Plane-wave PAW DFT in VASP 6.6.1, with the potentials In_d, Ga_d_GW, Zn, O and H, at 450 eV, in a periodic amorphous cell of about 72 metal atoms, made self-consistent at the one k-point (¼, ¼, ¼). Each run begins with a rough one in PBEsol, which in a charged cell gives a BRMIX warning, as it starts from neutral atoms. Every run is a single point at a structure that r²SCAN relaxed in our DFT code, in a cell that a learned potential had quenched. A defect's structure is a minimum from a search about one site. It needn't be the lowest there, nor its charge the stable one. The cell has one defect for about 100 O, and a uniform background cancels any charge. Its O are matched to the perfect film's by the least movement, which also names any vacant site, and a distance from the defect is from the nearest of that site and its H. r²SCAN and LAK are meta-GGAs, and HSE06 is a screened hybrid. A hyperfine coupling, as ESR or ENDOR sees it, is between the cell's one unpaired electron and a nucleus, with the atoms at rest, scalar relativity and no spin–orbit coupling. It has an isotropic (Fermi contact) part and a dipolar one, and its principal values include both. The core's polarisation is included for O, and left out for the metals. The nuclear g-factors are 5.586 for ¹H, −0.758 for ¹⁷O, 1.231 for ¹¹⁵In, 1.344 for ⁶⁹Ga and 0.350 for ⁶⁷Zn, from PySCF's table. An atom's spin is that within its own sphere, so the atoms' spins add up to less than one, and H's small sphere holds only about 37% of a neutral H atom's. The spread is the share of the atoms over which the spin lies, by the participation ratio of their spins' sizes. The pattern's standard deviation is that in field of all the ESR lines together, resolved splittings included, from the couplings of all the cell's In, Ga and H, taken as those isotopes, over all directions, at a g of 2 and in a much greater field. It isn't one line's width, and where one nucleus gives most of it, ESR may see separate lines. In, Ga and Zn count as bonded to O within 2.65, 2.35 and 2.5 Å, and to H within 2.45, 2.2 and 2.25, and H to O within 1.3.", "film's_making": "The film is modelled by 7 cubic, periodic and stoichiometric cells of 161 atoms, with no surface and no hydrogen of their own. A learned potential cooled each from a melt, at 10 K/ps from 1,900 to 700 K, at no pressure. 1 more of this film's cells was dropped for beginning to crystallise. r²SCAN relaxed the cells to zero pressure, though a cube keeps a shear stress of about 1 GPa, and aged them: it put a vacancy (neutral, and +2) or a proton at each O, or a hydride beside each metal atom, relaxed, undid that and relaxed again, and kept any form that was over 0.04 eV lower with no O–O or metal–metal bond. A wider search can still find lower ones. A sputtered or ALD film isn't made so, and its structure may differ.", "known_errors": "Such a form is almost never the stable one, and many sites have none. Of about 2,100, 99% lay over the mean of the two neighbouring charges in HSE06, and a neutral H atom by 1.7 to 3.2 eV. In eight small radicals in r²SCAN, each element's largest principal values were on average within 3% of those of PySCF with all electrons. In another, whose spin lies in a p orbital of O, r²SCAN's isotropic part there was 50% too large, and HSE06's 4%. At a Zn with spin in its d shell, the core's term that is left out can exceed the isotropic coupling. In six defects' cells in r²SCAN, four k-points moved the largest isotropic coupling by at most 3%, though in three the gap closed, so a larger cell, which wasn't tried, might not hold the electron so. LAK's and HSE06's values are at r²SCAN's structure, and would differ at their own. No second code has repeated a film.", "lab_check": "Against the largest principal values at ten nuclei, of interstitial Zn in ZnSe, H in CaF₂, muonium in MgO and the radicals ZnH, GaO and InO, HSE06's median miss was 5%, with eight within 30%, which passes our bars of 15% and three quarters. r²SCAN's was 5%, and LAK's 6%. But the only Ga and In among them, in GaO and InO, were 46 and 68% too small in HSE06, 30 and 44% in r²SCAN, and 10 and 12% in LAK. We found no measured coupling of a vacancy, or in a film.", "series": "Hyperfine couplings: single H atoms in oxygen vacancies in amorphous In–Ga–Zn oxide (In:Ga:Zn = 2:1:2)", "cell": {"name": "cell 4, site 146", "atoms_with_no_defect": "In28 Ga14 Zn28 O91", "side_Å": 12.72, "film's_density_g/cm³": 6.03}, "charge": "0", "hydrogen_is": "H on metal", "metals_about_the_vacant_site_in_the_perfect_film": "InGaZn", "atoms_within_4_Å_of_the_defect_or_described_below,_by_their_numbers_in_this_cell,_xyz_in_Å": "the vacant site: -0.46 -0.27 -0.01; H 160: 0.00 0.00 0.00; Ga 40: -0.70 1.33 -0.71; Zn 62: 0.76 -0.26 1.48; O 157: -2.45 0.95 -0.98; In 2: -0.91 -1.89 -2.18; O 139: 0.74 -2.16 1.66; O 95: -0.58 2.68 0.53; O 118: 0.24 1.65 -2.25; O 80: 2.62 0.61 1.23; Zn 66: -1.20 -2.76 1.48; O 99: -1.60 -3.03 -0.44; O 84: 0.34 0.91 2.95; Zn 51: -3.49 0.78 0.65; O 121: 1.86 -2.49 -1.14; Zn 45: 1.36 0.28 -3.14; Ga 28: 3.17 1.47 -0.34; O 83: 3.00 0.40 -1.85; O 135: -2.73 1.15 2.34; Ga 34: 1.78 -3.22 0.52; O 88: -2.05 -1.91 2.94; In 27: -1.15 2.44 2.57; O 143: 2.29 3.07 -0.65; O 122: -2.83 -1.52 -2.88; O 114: -4.23 -1.06 0.79; In 12: 1.14 -2.40 -5.88; In 23: -4.17 -2.99 -3.43; In 4: -3.33 -4.43 0.00; O 116: 0.36 -1.06 -4.30", "about_this_form": ["In r²SCAN this form's highest filled level lies over the conduction edge or within 0.3 eV of it, so in a larger cell the band may take its electrons."], "electrons": "one more than O²⁻, OH⁻, H⁻ and H₂ need", "spin's_spread": {"r²SCAN": 0.033, "LAK": 0.029, "HSE06": 0.025}, "atom_with_the_most_spin_in_its_sphere": {"r²SCAN": "In 2", "LAK": "In 2", "HSE06": "In 2"}, "nuclei,_which_are_any_H_and_the_atoms_with_the_most_spin_or_contact_density": [{"nucleus": "¹H of atom 160", "neighbours_(and_how_many_O_each_metal_has)": "Ga at 1.66 Å (3 O), Zn at 1.68 Å (3 O); nearest O at 2.79 and 2.80 Å", "spin_in_s,_p_and_d": {"r²SCAN": "0.006 0.001 0.000", "LAK": "0.006 0.001 0.000", "HSE06": "0.005 0.001 0.000"}, "isotropic_coupling_MHz": {"r²SCAN": 24.9, "LAK": 27.1, "HSE06": 21.0}, "principal_values_MHz": {"r²SCAN": [21.4, 21.9, 31.4], "LAK": [23.4, 23.9, 33.9], "HSE06": [17.1, 17.5, 28.3]}}, {"nucleus": "¹¹⁵In of atom 2", "neighbours": "O at 2.07, 2.19, 2.26 and 2.61 Å; nearest metal Zn at 2.89 Å", "from_the_defect_Å": 2.74, "in_the_perfect_film": "O at 2.04, 2.08, 2.09, 2.11 and 2.37 Å; nearest metal Ga at 2.99 Å", "moved_from_there_Å": 2.51, "spin_in_s,_p_and_d": {"r²SCAN": "0.203 0.079 -0.001", "LAK": "0.221 0.087 -0.005", "HSE06": "0.242 0.078 0.002"}, "isotropic_coupling_MHz": {"r²SCAN": 6523, "LAK": 6950, "HSE06": 6997}, "principal_values_MHz": {"r²SCAN": [6444, 6448, 6676], "LAK": [6859, 6864, 7127], "HSE06": [6912, 6917, 7162]}}, {"nucleus": "¹⁷O of atom 122", "neighbours_(and_how_many_O_each_metal_has)": "In at 2.07 Å (5 O), In at 2.07 Å (4 O), In at 2.09 Å (6 O)", "from_the_defect_Å": 3.92, "in_the_perfect_film": "In at 2.04 Å (5 O), In at 2.04 Å (5 O), In at 2.11 Å (6 O)", "moved_from_there_Å": 0.71, "spin_in_s,_p_and_d": {"r²SCAN": "0.006 0.047 0.000", "LAK": "0.006 0.050 0.000", "HSE06": "0.007 0.049 0.000"}, "isotropic_coupling_MHz": {"r²SCAN": -56.6, "LAK": -56.8, "HSE06": -62.1}, "principal_values_MHz": {"r²SCAN": [-47.1, -47.4, -75.4], "LAK": [-47.4, -47.6, -75.3], "HSE06": [-51.9, -52.3, -82.0]}}, {"nucleus": "¹⁷O of atom 116", "neighbours_(and_how_many_O_each_metal_has)": "Ga at 1.86 Å (4 O), Zn at 2.04 Å (4 O), In at 2.21 Å (5 O), In at 2.61 Å (4 O)", "from_the_defect_Å": 4.44, "in_the_perfect_film": "Ga at 1.82 Å (4 O), Zn at 1.97 Å (4 O), In at 2.15 Å (5 O)", "moved_from_there_Å": 0.23, "spin_in_s,_p_and_d": {"r²SCAN": "0.012 0.036 0.000", "LAK": "0.012 0.041 0.000", "HSE06": "0.013 0.034 0.000"}, "isotropic_coupling_MHz": {"r²SCAN": -111, "LAK": -111, "HSE06": -115}, "principal_values_MHz": {"r²SCAN": [-104, -105, -126], "LAK": [-103, -104, -125], "HSE06": [-108, -108, -130]}}, {"nucleus": "⁶⁷Zn of atom 45", "neighbours": "O at 1.95, 1.98, 2.04 and 2.09 Å; nearest metal Zn at 2.92 Å", "from_the_defect_Å": 3.44, "in_the_perfect_film": "O at 1.94, 1.97, 1.98 and 2.04 Å; nearest metal Zn at 2.94 Å", "moved_from_there_Å": 0.17, "spin_in_s,_p_and_d": {"r²SCAN": "0.006 0.003 0.003", "LAK": "0.004 0.002 0.003", "HSE06": "0.006 0.003 0.002"}, "isotropic_coupling_MHz": {"r²SCAN": 26.3, "LAK": 20.0, "HSE06": 24.8}, "principal_values_MHz": {"r²SCAN": [24.9, 25.6, 28.3], "LAK": [18.5, 19.2, 22.2], "HSE06": [23.4, 24.1, 26.9]}}, {"nucleus": "¹¹⁵In of atom 12", "neighbours": "O at 2.07, 2.12, 2.13, 2.15 and 2.21 Å; nearest metal Ga at 3.16 Å", "from_the_defect_Å": 6.45, "in_the_perfect_film": "O at 2.09, 2.11, 2.15, 2.15 and 2.15 Å; nearest metal Ga at 3.14 Å", "moved_from_there_Å": 0.04, "spin_in_s,_p_and_d": {"r²SCAN": "0.005 0.004 0.001", "LAK": "0.004 0.004 0.001", "HSE06": "0.005 0.004 0.001"}, "isotropic_coupling_MHz": {"r²SCAN": 165, "LAK": 130, "HSE06": 141}, "principal_values_MHz": {"r²SCAN": [161, 161, 174], "LAK": [125, 125, 139], "HSE06": [137, 137, 151]}}, {"nucleus": "¹¹⁵In of atom 23", "neighbours": "O at 2.06, 2.07, 2.09, 2.21 and 2.31 Å; nearest metal Zn at 2.92 Å", "from_the_defect_Å": 5.73, "in_the_perfect_film": "O at 2.04, 2.08, 2.11, 2.20 and 2.40 Å; nearest metal Zn at 2.96 Å", "moved_from_there_Å": 0.38, "spin_in_s,_p_and_d": {"r²SCAN": "0.005 0.002 0.002", "LAK": "0.004 0.002 0.002", "HSE06": "0.005 0.002 0.002"}, "isotropic_coupling_MHz": {"r²SCAN": 140, "LAK": 112, "HSE06": 125}, "principal_values_MHz": {"r²SCAN": [136, 137, 146], "LAK": [107, 108, 119], "HSE06": [121, 122, 133]}}, {"nucleus": "¹¹⁵In of atom 4", "neighbours": "O at 2.07, 2.11, 2.21, 2.27, 2.35 and 2.58 Å; nearest metal Zn at 3.04 Å", "from_the_defect_Å": 5.05, "in_the_perfect_film": "O at 2.09, 2.11, 2.18, 2.18, 2.28 and 2.52 Å; nearest metal Zn at 3.02 Å", "moved_from_there_Å": 0.28, "spin_in_s,_p_and_d": {"r²SCAN": "0.003 0.002 0.001", "LAK": "0.003 0.002 0.001", "HSE06": "0.003 0.002 0.001"}, "isotropic_coupling_MHz": {"r²SCAN": 99, "LAK": 78, "HSE06": 84}, "principal_values_MHz": {"r²SCAN": [97, 97, 104], "LAK": [75, 75, 83], "HSE06": [81, 81, 89]}}], "ESR_pattern's_standard_deviation_mT": {"whole": {"r²SCAN": 669.9, "LAK": 713.5, "HSE06": 718.4}, "without_the_nucleus_that_adds_most": {"r²SCAN": 26.1, "LAK": 20.2, "HSE06": 22.0}}, "run_times": ["r²SCAN single point with spin, and hyperfine couplings, in VASP (161 atoms): 2,032 s on 16 vCPUs (AMD EPYC).", "LAK single point with spin, and hyperfine couplings, in VASP (161 atoms): 2,188 s on 16 vCPUs (AMD EPYC).", "HSE06 single point with spin, and hyperfine couplings, in VASP (161 atoms): 3,245 s on 32 vCPUs (AMD EPYC)."]}